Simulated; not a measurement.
{"formula": "Ti15VO24", "space_group": "P1", "property": "electric field gradients and quadrupole couplings", "method": {"name": "r²SCAN+U (U = 1.4 eV on Ti and 1 eV on V)", "program": "dft", "known_error": "In our tests on 74 crystals, none a known magnet or with a U, 83 quadrupole couplings lay typically 10% from the measured ones, but small ones can be far off, and in four salts with nearly degenerate d orbitals Fe's Mössbauer splittings were mostly 1.6 to 3 times too large."}, "notes": ["The gradients are for atoms at rest. Vzz is the tensor's principal value of largest size. A coupling is the size of eQVzz/h, for the isotope's tabulated quadrupole moment Q (Stone, IAEA, INDC(NDS)-0833, 2021). A site's number counts its element's sites in the structure's order.", "The gradients are those of the magnetic state, whose order, uneven filling of the orbitals or slight distortion can give a site a gradient or an asymmetry that the structure's symmetry forbids. Where it makes a site's atoms differ, the largest is given. An NQR line leaves out the hyperfine field of that order, which would split it.", "The remaining notes are on the crystal's structure and ground state.", "In our tests on oxides, the gap in r²SCAN with a U missed measured ones by 0.5 eV on average, and was about as often too wide as too narrow.", "r²SCAN+U can choose the wrong magnetic order, or give one to a crystal that really has none."], "caution": "Some of these results are doubtful; see the notes after them.", "structure": {"cell": {"a": 5.546, "b": 9.172, "c": 9.155, "alpha": 68.47, "beta": 85.46, "gamma": 84.95}, "sites": [["Ti", "1a", 0, 0, 0], ["Ti", "1a", -0.0115, 0.2507, 0.2552], ["Ti", "1a", 0.3886, 0.3569, 0.353], ["Ti", "1a", 0.41, 0.857, 0.8533], ["Ti", "1a", 0.3963, 0.1052, 0.1027], ["Ti", "1a", 0.4117, 0.6023, 0.6018], ["Ti", "1a", 0.505, 0.7507, 0.2539], ["Ti", "1a", 0.5043, 0.2507, 0.748], ["Ti", "1a", 0.5021, 0.4987, 0.0011], ["Ti", "1a", 0.4941, 1.004, 0.5054], ["Ti", "1a", 0.9056, 0.6048, 0.1023], ["Ti", "1a", 0.9033, 0.1062, 0.602], ["Ti", "1a", 0.9101, 0.3565, 0.8516], ["Ti", "1a", 0.9032, 0.851, 0.3528], ["Ti", "1a", 1.0051, 0.7539, 0.7536], ["V", "1a", 0.007, 0.5047, 0.5084], ["O", "1a", 0.055, 0.8007, 0.9529], ["O", "1a", 0.0375, 0.2126, 0.0446], ["O", "1a", 0.0411, 0.296, 0.4612], ["O", "1a", 0.0622, 0.7049, 0.563], ["O", "1a", 0.1918, 0.4573, 0.1473], ["O", "1a", 0.2035, 0.9102, 0.1971], ["O", "1a", 0.2091, 0.9555, 0.6471], ["O", "1a", 0.1952, 0.3958, 0.7184], ["O", "1a", 0.3694, 0.649, 0.8092], ["O", "1a", 0.3396, 0.1584, 0.3018], ["O", "1a", 0.3599, 0.0484, 0.8974], ["O", "1a", 0.3614, 0.5541, 0.3956], ["O", "1a", 0.5629, 0.6983, 0.0519], ["O", "1a", 0.5477, 0.8035, 0.4569], ["O", "1a", 0.5455, 0.2074, 0.5563], ["O", "1a", 0.547, 0.2937, 0.9554], ["O", "1a", 0.6958, 0.4548, 0.6609], ["O", "1a", 0.7001, 0.3953, 0.2036], ["O", "1a", 0.7115, 0.9071, 0.7059], ["O", "1a", 0.695, 0.9507, 0.1507], ["O", "1a", 0.8629, 0.542, 0.8997], ["O", "1a", 0.8606, 0.6588, 0.3003], ["O", "1a", 0.8429, 0.0465, 0.4005], ["O", "1a", 0.8637, 0.1522, 0.8073]], "relaxed_in": "r²SCAN+U (U = 1.4 eV on Ti and 1 eV on V)", "starting_structure": "a calculated one from the Materials Project"}, "values": {"sites": {"Ti1": {"Vzz_1e21_V_per_m2": 4.77, "asymmetry": 0.26, "isotope": "49Ti", "quadrupole_coupling_size_MHz": 28.5, "highest_NQR_line_MHz": 6.06}, "Ti2": {"Vzz_1e21_V_per_m2": 4.48, "asymmetry": 0.07, "isotope": "49Ti", "quadrupole_coupling_size_MHz": 26.8, "highest_NQR_line_MHz": 5.73}, "Ti3": {"Vzz_1e21_V_per_m2": 5.53, "asymmetry": 0.09, "isotope": "49Ti", "quadrupole_coupling_size_MHz": 33.0, "highest_NQR_line_MHz": 7.07}, "Ti4": {"Vzz_1e21_V_per_m2": 5.28, "asymmetry": 0.18, "isotope": "49Ti", "quadrupole_coupling_size_MHz": 31.5, "highest_NQR_line_MHz": 6.74}, "Ti5": {"Vzz_1e21_V_per_m2": 4.19, "asymmetry": 0.1, "isotope": "49Ti", "quadrupole_coupling_size_MHz": 25.0, "highest_NQR_line_MHz": 5.36}, "Ti6": {"Vzz_1e21_V_per_m2": 4.07, "asymmetry": 0.31, "isotope": "49Ti", "quadrupole_coupling_size_MHz": 24.3, "highest_NQR_line_MHz": 5.16}, "Ti7": {"Vzz_1e21_V_per_m2": 5.56, "asymmetry": 0.1, "isotope": "49Ti", "quadrupole_coupling_size_MHz": 33.2, "highest_NQR_line_MHz": 7.11}, "Ti8": {"Vzz_1e21_V_per_m2": 4.82, "asymmetry": 0.31, "isotope": "49Ti", "quadrupole_coupling_size_MHz": 28.8, "highest_NQR_line_MHz": 6.11}, "Ti9": {"Vzz_1e21_V_per_m2": 5.0, "asymmetry": 0.17, "isotope": "49Ti", "quadrupole_coupling_size_MHz": 29.9, "highest_NQR_line_MHz": 6.38}, "Ti10": {"Vzz_1e21_V_per_m2": 4.84, "asymmetry": 0.25, "isotope": "49Ti", "quadrupole_coupling_size_MHz": 28.9, "highest_NQR_line_MHz": 6.15}, "Ti11": {"Vzz_1e21_V_per_m2": 3.46, "asymmetry": 0.19, "isotope": "49Ti", "quadrupole_coupling_size_MHz": 20.7, "highest_NQR_line_MHz": 4.41}, "Ti12": {"Vzz_1e21_V_per_m2": 2.73, "asymmetry": 0.47, "isotope": "49Ti", "quadrupole_coupling_size_MHz": 16.3, "highest_NQR_line_MHz": 3.41}, "Ti13": {"Vzz_1e21_V_per_m2": 1.64, "asymmetry": 0.56, "isotope": "49Ti", "quadrupole_coupling_size_MHz": 9.8, "highest_NQR_line_MHz": 2.03}, "Ti14": {"Vzz_1e21_V_per_m2": 4.29, "asymmetry": 0.12, "isotope": "49Ti", "quadrupole_coupling_size_MHz": 25.6, "highest_NQR_line_MHz": 5.48}, "Ti15": {"Vzz_1e21_V_per_m2": 4.11, "asymmetry": 0.27, "isotope": "49Ti", "quadrupole_coupling_size_MHz": 24.6, "highest_NQR_line_MHz": 5.22}, "V": {"Vzz_1e21_V_per_m2": 1.22, "asymmetry": 0.36, "Vzz_axis": "towards a neighbouring O", "isotope": "51V", "quadrupole_coupling_size_MHz": 1.53, "highest_NQR_line_MHz": 0.324}, "O1": {"Vzz_1e21_V_per_m2": -1.9, "asymmetry": 0.1, "isotope": "17O", "quadrupole_coupling_size_MHz": 1.18, "highest_NQR_line_MHz": 0.352}, "O2": {"Vzz_1e21_V_per_m2": -2.67, "asymmetry": 0.6, "isotope": "17O", "quadrupole_coupling_size_MHz": 1.65, "highest_NQR_line_MHz": 0.466}, "O3": {"Vzz_1e21_V_per_m2": -2.65, "asymmetry": 0.83, "isotope": "17O", "quadrupole_coupling_size_MHz": 1.64, "highest_NQR_line_MHz": 0.446}, "O4": {"Vzz_1e21_V_per_m2": -2.93, "asymmetry": 0.35, "isotope": "17O", "quadrupole_coupling_size_MHz": 1.81, "highest_NQR_line_MHz": 0.532}, "O5": {"Vzz_1e21_V_per_m2": -2.91, "asymmetry": 0.28, "isotope": "17O", "quadrupole_coupling_size_MHz": 1.8, "highest_NQR_line_MHz": 0.532}, "O6": {"Vzz_1e21_V_per_m2": -2.54, "asymmetry": 0.13, "isotope": "17O", "quadrupole_coupling_size_MHz": 1.57, "highest_NQR_line_MHz": 0.469}, "O7": {"Vzz_1e21_V_per_m2": -2.6, "asymmetry": 0.24, "isotope": "17O", "quadrupole_coupling_size_MHz": 1.61, "highest_NQR_line_MHz": 0.477}, "O8": {"Vzz_1e21_V_per_m2": -2.36, "asymmetry": 0.37, "isotope": "17O", "quadrupole_coupling_size_MHz": 1.46, "highest_NQR_line_MHz": 0.427}, "O9": {"Vzz_1e21_V_per_m2": -2.68, "asymmetry": 0.24, "isotope": "17O", "quadrupole_coupling_size_MHz": 1.66, "highest_NQR_line_MHz": 0.492}, "O10": {"Vzz_1e21_V_per_m2": -1.9, "asymmetry": 0.13, "isotope": "17O", "quadrupole_coupling_size_MHz": 1.18, "highest_NQR_line_MHz": 0.352}, "O11": {"Vzz_1e21_V_per_m2": -2.73, "asymmetry": 0.4, "isotope": "17O", "quadrupole_coupling_size_MHz": 1.69, "highest_NQR_line_MHz": 0.492}, "O12": {"Vzz_1e21_V_per_m2": -2.15, "asymmetry": 0.07, "isotope": "17O", "quadrupole_coupling_size_MHz": 1.33, "highest_NQR_line_MHz": 0.399}, "O13": {"Vzz_1e21_V_per_m2": -2.89, "asymmetry": 0.36, "isotope": "17O", "quadrupole_coupling_size_MHz": 1.79, "highest_NQR_line_MHz": 0.524}, "O14": {"Vzz_1e21_V_per_m2": -2.56, "asymmetry": 0.62, "isotope": "17O", "quadrupole_coupling_size_MHz": 1.59, "highest_NQR_line_MHz": 0.447}, "O15": {"Vzz_1e21_V_per_m2": -2.51, "asymmetry": 0.22, "isotope": "17O", "quadrupole_coupling_size_MHz": 1.55, "highest_NQR_line_MHz": 0.461}, "O16": {"Vzz_1e21_V_per_m2": -2.63, "asymmetry": 0.22, "isotope": "17O", "quadrupole_coupling_size_MHz": 1.63, "highest_NQR_line_MHz": 0.485}, "O17": {"Vzz_1e21_V_per_m2": -2.53, "asymmetry": 0.35, "isotope": "17O", "quadrupole_coupling_size_MHz": 1.57, "highest_NQR_line_MHz": 0.459}, "O18": {"Vzz_1e21_V_per_m2": -2.05, "asymmetry": 0.84, "isotope": "17O", "quadrupole_coupling_size_MHz": 1.27, "highest_NQR_line_MHz": 0.345}, "O19": {"Vzz_1e21_V_per_m2": -1.76, "asymmetry": 0.38, "isotope": "17O", "quadrupole_coupling_size_MHz": 1.09, "highest_NQR_line_MHz": 0.318}, "O20": {"Vzz_1e21_V_per_m2": -3.27, "asymmetry": 0.3, "isotope": "17O", "quadrupole_coupling_size_MHz": 2.02, "highest_NQR_line_MHz": 0.596}, "O21": {"Vzz_1e21_V_per_m2": -2.83, "asymmetry": 0.34, "isotope": "17O", "quadrupole_coupling_size_MHz": 1.75, "highest_NQR_line_MHz": 0.514}, "O22": {"Vzz_1e21_V_per_m2": -2.8, "asymmetry": 0.55, "isotope": "17O", "quadrupole_coupling_size_MHz": 1.73, "highest_NQR_line_MHz": 0.494}, "O23": {"Vzz_1e21_V_per_m2": -2.11, "asymmetry": 0.43, "isotope": "17O", "quadrupole_coupling_size_MHz": 1.31, "highest_NQR_line_MHz": 0.379}, "O24": {"Vzz_1e21_V_per_m2": -2.6, "asymmetry": 0.51, "isotope": "17O", "quadrupole_coupling_size_MHz": 1.61, "highest_NQR_line_MHz": 0.461}}}, "ground_state": {"method": "r²SCAN+U", "program": "dft", "energy_above_hull_meV_per_atom": 9, "magnetic_order": "antiferromagnetic", "kind_of_order_is_decided_in_this_method": false}, "notes_on_the_results": {"notes": ["By Löwdin's projections, V's d orbitals hold 3.53 electrons, and dxy + dx²−y² − (dxz + dyz)/2 − dz² is +0.01, with z along the axis of Vzz. These counts move charge from anions to cations, so they compare only between sites with like neighbours, and to about 0.03 electron. A positive imbalance makes Vzz more positive, but uneven p orbitals, which aren't counted, often outweigh it.", "Where the asymmetry is near 1, Vzz's sign and axis say little.", "The remaining notes are on the crystal's structure and ground state.", "The magnetic order is undecided, since the lowest states are too close to rank with confidence.", "The gap depends on the order: in r²SCAN+U and on the same k-points, another state, with a net moment of 1.0 μB per formula unit, has a gap that is 0.08 eV narrower.", "The electrons with a U may settle in several states, and this is the lowest that a search found in this cell."]}, "run_times": {"this_property": ["r²SCAN+U single point with electric field gradients (80 atoms, 48 k-points, spin-polarised): 9.8 min on 16 vCPUs (AMD EPYC).", "r²SCAN+U single point (80 atoms, 48 k-points, spin-polarised): 12 min on 16 vCPUs (AMD EPYC).", "Together these used 5.8 vCPU-hours."]}}